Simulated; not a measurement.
{"step": "NH* + O* → OH* + N*", "face": "IrSi(011)", "about": "Part of a network of reactions for the thermal atomic layer deposition of IrSi on itself. The slab was cut from the crystal at rev-vdW-DF2's lattice (a = 5.556, b = 3.295, c = 6.265 Å), and is 7.4 Å thick, with its lowest 50% of atoms held and Si outermost. In rev-vdW-DF2 it had the lowest surface energy, by only 1 to 3%, of 38 endings of 9 low-index faces that aren't polar, each in its smallest cell, at chemical potentials midway between those of the film's equilibria with its two neighbouring solids. In rev-vdW-DF2's tests of this slab with Cl, CO and an adatom, a finer k-mesh than the energies' moved an energy of adsorption by up to 0.03 eV (1.6%), and more held layers by 0.07 eV (4.1%), where the percentages are of those energies' mean size.", "method": "Plane-wave PAW DFT in our DFT code. rev-vdW-DF2 made the structures and vibrations, from starts that learned potentials proposed, and r²SCAN+rVV10, optB88-vdW and RPBE are single points on those structures. optB88-vdW is close kin to rev-vdW-DF2, so their agreement shows little, and RPBE has no dispersion, so it binds large fragments too weakly. A star marks what is adsorbed. Each fragment is alone in its cell on a clean face, where a film that grows is crowded and rough. Energies are electronic, with no zero-point energy unless they say so. The slab is Ir48Si48, with its lowest 48 atoms held, in a cell of 1.57 nm² by 22.5 Å, with a dipole correction. Its k-mesh is 2×2 shifted for structures and 2×2 shifted for energies, which are extrapolated from a Gaussian smearing of 0.2 eV. Each energy had a search for lower electronic states. rev-vdW-DF2's also tested for a magnet, and the other methods have spin only where it found one. Wavenumbers are with the slab held still, so by the reduced mass the stretch of a bond to one of its atoms is too low, by up to about half where that atom is much the lighter. Reactants and products are each at their lowest found, and apart, from runs that aren't among those timed here. Atoms count as bonded within 1.22 times the sum of their covalent radii plus 0.1 Å, and hollows of different stacking aren't told apart.", "search": "The learned potential PET-MAD began 18 scans and 40 guesses with the bonds half made, and refined the lowest, which it also tried at 24 other places. Another learned potential climbed from 32 copies of the lowest tops. DFT tried 3 of the lowest paths, and a lower one may exist. Moves between sites and conformers are taken to be faster than the step. One calculator jumped between all these structures, which is the likely cause of any warning on its trajectory's energy.", "known_errors": ["Against 15 barriers of small molecules on Ru, Rh, Ir and NiAl, derived from measurements (three are those of functionals that match molecular beams, one of them RPBE), the mean absolute error was 0.41 eV (46% of the mean size) in rev-vdW-DF2, 0.50 (55%) in r²SCAN+rVV10, 0.35 (39%) in optB88-vdW and 0.16 (18%) in RPBE. On average rev-vdW-DF2 put the 7 from the gas 0.56 eV (77%) too low, the 5 splittings on the surface 0.29 eV (31%) too low and the 3 recombinations 0.28 eV (22%) too high. In rev-vdW-DF2, 29 differences between them of over 0.2 eV (0.87 on average) were 58% off, and 86% had the right sign. So rev-vdW-DF2 missed our pass mark (0.2 eV and 25%, with differences under 50% off and 85% right in sign). RPBE met it. Trends between faces are barely tested. No measured case had a halogen, a precursor or a large ligand, or was on Mo or a silicide.", "A random 162 steps were searched again on PET-MAD alone, about three times as hard and from another seed. In rev-vdW-DF2 its top was over 0.1 eV lower (about 14% of a typical barrier) in 24, and that much higher in 11. Only 10 of the lower ones were converged saddles that lead to the products, and those were at most 0.5 eV lower.", "As a test of the program alone, VASP made r²SCAN+rVV10 single points on the same structures for 1099 steps of smaller fragments without spin. Its barriers differed from our DFT code's by a mean 0.004 eV (0.6% of their mean size), and by at most 0.03."], "outcome": "The top is a saddle that was converged on DFT's forces, with a negative curvature along its mode. DFT relaxations from its two sides gave the structures before and after it. Those could stop at 0.05 eV/Å, so either may be a shelf and no true minimum.", "top_above_the_reactants_eV": {"rev-vdW-DF2": 0.15, "r²SCAN+rVV10": 0.21, "optB88-vdW": 0.17, "RPBE": 0.13, "range": "0.08 eV, 48% of their mean size (0.06 eV without RPBE)"}, "reaction_energy_eV": {"rev-vdW-DF2": -0.37, "r²SCAN+rVV10": -0.27, "optB88-vdW": -0.42, "RPBE": -0.43, "range": "0.16 eV, 43% of their mean size (0.15 eV without RPBE)", "signs": "agree"}, "rates": {"about": "By transition-state theory, at kT/h over the highest in free energy of the top and the two sides, with no tunnelling, diffusion or count of equivalent paths. Where two fragments meet, a constant is per site, and is to be multiplied by both coverages. The adsorbate's atoms vibrate harmonically on a rigid slab, with imaginary modes and those under 50 cm⁻¹ raised to that, which understates the entropy of what is loosely bound.", "°C": [200, 300, 400], "forward": {"rev-vdW-DF2_zero_point_change_to_the_top_eV": -0.11, "rev-vdW-DF2_prefactor_over_the_top_at_300_°C_per_s": "6.0e+12", "log10_rate_constant_per_s": {"rev-vdW-DF2": [12.3, 12.4, 12.5], "r²SCAN+rVV10": [11.7, 11.9, 12.1], "optB88-vdW": [12.2, 12.3, 12.4], "RPBE": [12.5, 12.6, 12.6], "range": [0.8, 0.7, 0.5], "range_without_RPBE": [0.6, 0.5, 0.4]}}, "backward": {"rev-vdW-DF2_zero_point_change_to_the_top_eV": -0.09, "rev-vdW-DF2_prefactor_over_the_top_at_300_°C_per_s": "2.5e+12", "log10_rate_constant_per_s": {"rev-vdW-DF2": [7.9, 8.6, 9.2], "r²SCAN+rVV10": [8.3, 9.0, 9.5], "optB88-vdW": [7.2, 8.1, 8.7], "RPBE": [7.4, 8.3, 8.9], "range": [1.1, 0.9, 0.8], "range_without_RPBE": [1.1, 0.9, 0.8]}}}, "in_rev-vdW-DF2": {"apart": {"NH*": "N to 1 Ir and 1 Si", "O*": "O to 1 Ir and 1 Si", "N*": "N to 2 Ir and 1 Si", "OH*": "O to 1 Si"}, "along_the_path": {"before": {"eV_against_the_top_on_the_structures_mesh": -0.07, "parting_N1–H2_Å": 1.05, "forming_H2–O3_Å": 1.83, "bonded": "N to 2 Ir and 1 Si; O to 1 Si"}, "top": {"eV_against_the_top_on_the_structures_mesh": 0.0, "parting_N1–H2_Å": 1.21, "forming_H2–O3_Å": 1.34, "bonded": "N to 2 Ir and 1 Si; O to 1 Si"}, "after": {"eV_against_the_top_on_the_structures_mesh": -0.45, "parting_N1–H2_Å": 2.23, "forming_H2–O3_Å": 0.98, "bonded": "N to 2 Ir and 1 Si; O to 1 Si"}}, "at_the_top": {"bonds_to_the_slab_Å": {"N1–Si(s)": [1.69], "N1–Ir(s)": [2.12, 2.21], "O3–Si(s)": [1.59]}, "own_bonds_Å": {"N1–H2": 1.21}, "bader_charge_e": -2.32, "bader_charges_e": {"N1": -1.49, "H2": 0.55, "O3": -1.38}, "work_function_eV": {"clean": 4.95, "with_it": 5.33}, "d_band_centre_of_the_bonded_atoms_when_clean_eV": -2.11, "largest_move_of_a_slab_atom_Å": 0.42, "wavenumbers_cm-1": "976i 145 282 389 437 797 893 1138 1568", "structure_Å": "N1 0.00 0.00 0.86; H2 0.67 0.64 1.63; O3 1.68 1.49 1.89; Ir(s) -0.43 1.10 -0.90; Ir(s) 1.60 -0.67 -0.50; Si(s) -0.84 -1.31 0.19; Si(s) 2.04 1.67 0.35"}}, "run_times": ["a search for a fragment's poses with the learned potential PET-MAD (98 atoms): 111 s on 16 vCPUs (Intel Xeon).", "a search for a step's saddles with the learned potential PET-MAD (99 atoms): 599 s on 16 vCPUs (AMD EPYC).", "rev-vdW-DF2 search for a saddle and its ends in our DFT code, with the learned potential PET-MAD choosing the steps (99 atoms): 1,058 s on 16 vCPUs (Intel Xeon).", "rev-vdW-DF2 relaxation of a slab in our DFT code (96 atoms): 55 s on 16 vCPUs (AMD EPYC).", "rev-vdW-DF2 single point on a slab in our DFT code, with a search for lower electronic states, 3 runs (96 to 99 atoms): 24 to 241 s each on 16 vCPUs (AMD EPYC).", "r²SCAN+rVV10 single point on a slab in our DFT code, with a search for lower electronic states, 2 runs (96 to 99 atoms): 122 to 126 s each on 16 vCPUs (AMD EPYC).", "optB88-vdW single point on a slab in our DFT code, with a search for lower electronic states, 2 runs (96 to 99 atoms): 24 to 114 s each on 16 vCPUs (AMD EPYC, Intel Xeon).", "RPBE single point on a slab in our DFT code, with a search for lower electronic states, 2 runs (96 to 99 atoms): 22 to 25 s each on 16 vCPUs (AMD EPYC).", "searches for saddles and their ends with a learned potential, and not DFT (99 atoms): 22 s on one shared H100.", "rev-vdW-DF2 force constants of an adsorbate by finite differences in our DFT code (99 atoms): 346 s on 16 vCPUs (AMD EPYC)."]}